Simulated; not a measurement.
{"formula": "Ba2Sr2CaTi5O15", "space_group": "Pm", "property": "band gap", "method": {"name": "HSE06, without phonons or spin–orbit coupling, but for the values that name the coupling", "program": "dft", "known_error": "In our tests on 25 oxides of early transition metals to which it gave 2 to 4 eV, HSE06 missed the measured gap, mostly an edge of absorption, by 0.4 eV on average, and was usually too wide."}, "notes": ["HSE06's band edges were sought on its k-mesh, at points where the ground state's bands lie at or near their edges, and where its own levels pointed to a narrower gap. So a place that symmetry doesn't fix is usually taken from those bands, and is only rough.", "Coordinates of k are in the reciprocal axes of the conventional cell."], "structure": {"cell": {"a": 8.803, "b": 3.916, "c": 8.921, "beta": 88.94}, "sites": [["Ba", "1a", 0, 0, 0], ["Ba", "1a", 0.2025, 0, 0.3991], ["Sr", "1a", 0.3994, 0, 0.7926], ["Sr", "1a", 0.599, 0, 0.19], ["Ca", "1a", 0.7883, 0, 0.5757], ["Ti", "1b", 0.0929, 0.5, 0.6942], ["Ti", "1b", 0.3037, 0.5, 0.089], ["Ti", "1b", 0.5015, 0.5, 0.4948], ["Ti", "1b", 0.6967, 0.5, 0.8871], ["Ti", "1b", 0.8947, 0.5, 0.2972], ["O", "1a", 0.1094, 0, 0.7061], ["O", "1a", 0.3115, 0, 0.1036], ["O", "1a", 0.517, 0, 0.5089], ["O", "1a", 0.7003, 0, 0.9046], ["O", "1a", 0.8968, 0, 0.3156], ["O", "1b", 0.1037, 0.5, 0.2057], ["O", "1b", 0.212, 0.5, 0.9056], ["O", "1b", 0.3102, 0.5, 0.6056], ["O", "1b", 0.419, 0.5, 0.3048], ["O", "1b", 0.5052, 0.5, 1.0025], ["O", "1b", 0.6074, 0.5, 0.7058], ["O", "1b", 0.7124, 0.5, 0.4205], ["O", "1b", 0.7968, 0.5, 0.1163], ["O", "1b", 0.9047, 0.5, 0.8061], ["O", "1b", 1.0014, 0.5, 0.5123]], "relaxed_in": "r²SCAN", "starting_structure": "a calculated one from the Materials Project"}, "values": {"band_gap_eV": 3.43, "gap_type": "indirect", "valence_top_at": "zone-boundary point k = (0.5, 0.5, 0.5)", "conduction_bottom_at": "Γ", "least_direct_gap_eV": 3.8, "least_direct_gap_at": "near k = (0.33, 0, 0.5)", "band_gap_with_spin_orbit_eV": 3.43}, "ground_state": {"method": "r²SCAN", "program": "dft", "energy_above_hull_meV_per_atom": 17, "band_gap_eV": 2.34, "magnetic_order": "none"}, "notes_on_the_results": {"notes": ["Spin–orbit coupling doesn't change the gap in r²SCAN on this structure, and so is taken not to change HSE06's."]}, "run_times": {"this_property": ["HSE06 single point with band energies (25 atoms, 36 k-points, bands at 7 k-points): 83 s on 16 vCPUs (AMD EPYC).", "r²SCAN+SOC single point with band energies (25 atoms, 36 k-points, with a search for the band edges over many further k-points): 2.0 min on 16 vCPUs (AMD EPYC).", "Together these used 54 vCPU-minutes.", "Of these, the runs added for a study of the band edges with spin–orbit coupling (methods run: r²SCAN+SOC) used 31 vCPU-minutes.", "A calculation may also rest on runs that weren't added for it."]}}